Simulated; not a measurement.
{"formula": "CrPd15Cu4", "space_group": "P4/mmm", "property": "Bader charges", "method": {"name": "r²SCAN, with Bader's analysis of the density", "program": "our DFT code", "known_error": "In our tests on over 100 crystals, our DFT code's and VASP's mean charges of an element differed by 0.01 e in the median, and by about 0.3 e at most, in perchlorates, where our DFT code's match a calculation with all the electrons."}, "notes": ["Sites are numbered by element in the order of the structure's list, and are given only where an element's atoms differ by 0.05 e or more.", "A Bader charge is not an oxidation state: in a salt it's usually smaller, and in an alloy it also counts how the atoms share the space.", "Our own script averages the atoms' charges, and gives any maximum of the density on a bond between two like atoms of a non-metal or metalloid to those atoms.", "Electrons between the atoms, as in an electride, count as an atom's unless the density has a maximum there.", "The remaining notes are on the crystal's structure and ground state.", "r²SCAN puts the magnetic metals Cr, Fe and Co too low in energy beside many of their compounds, so one that has been made can seem unstable, most of all where that element is among its competing phases.", "r²SCAN can give a metal moments that are too large, or that the real one lacks, and can choose the wrong order."], "structure": {"cell": {"a": 3.849, "c": 19.23}, "sites": [["Cr", "1a", 0, 0, 0], ["Pd", "1c", 0.5, 0.5, 0], ["Pd", "2e", 0, 0.5, 0.5], ["Pd", "2h", 0.5, 0.5, 0.2017], ["Pd", "2h", 0.5, 0.5, 0.4008], ["Pd", "4i", 0, 0.5, 0.1018], ["Pd", "4i", 0, 0.5, 0.3014], ["Cu", "2g", 0, 0, 0.2023], ["Cu", "2g", 0, 0, 0.4005]], "relaxed_in": "r²SCAN", "starting_structure": "a calculated one from the Alexandria database"}, "values": {"mean_charges_e": {"Cr": 1.04, "Pd": -0.15, "Cu": 0.31}, "charges_of_unlike_sites_e": {"Pd1": -0.33, "Pd2": -0.11, "Pd3": -0.11, "Pd4": -0.1, "Pd5": -0.22, "Pd6": -0.11}, "mean_basin_volumes_Å3": {"Cr": 10.5, "Pd": 15.3, "Cu": 11.2}}, "ground_state": {"method": "r²SCAN", "program": "our DFT code", "energy_above_hull_meV_per_atom": 4, "magnetic_order": "antiferromagnetic"}, "run_times": {"this_property": ["Our DFT code, r²SCAN single point with Bader charges (40 atoms, 200 k-points, spin-polarised): 2.4 min on 16 vCPUs (Intel Xeon)."]}}